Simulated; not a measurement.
{"formula": "ZrTeS2", "space_group": "P2_1/m", "property": "effective masses", "method": {"name": "r²SCAN+rVV10 without spin–orbit coupling or phonons, as the bare bands' conductivity masses, averaged over each edge's carriers at 300 K", "program": "The DFT code and BoltzTraP2 26.3.1"}, "notes": ["The layers lie in the ab plane.", "A carrier's mass is the harmonic mean over directions.", "The distance to the next band is the least at one k-point, among the states within 0.1 eV of the edge.", "Spin–orbit coupling on its heavy atoms can change the masses markedly.", "Coordinates of k are in the reciprocal axes of the conventional cell."], "caution": "Some of these results are doubtful; see the notes after them.", "structure": {"cell": {"a": 5.141, "b": 3.771, "c": 9.831, "beta": 101.83}, "sites": [["Zr", "2e", 0.1925, 0.25, 0.356], ["Te", "2e", 0.6502, 0.25, 0.8487], ["S", "2e", 0.0954, 0.25, 0.7888], ["S", "2e", 0.7281, 0.25, 0.4548]], "relaxed_in": "r²SCAN+rVV10", "starting_structure": "a calculated one from the Open Quantum Materials Database"}, "values": {"electron_mass_mₑ": 0.2, "electron_masses_by_direction_mₑ": {"at 2° from a": 0.072, "along b": 1.5, "at 2° from the normal to the ab plane": 1.7}, "electron_mass_within_layers_mₑ": 0.14, "electron_density_of_states_mass_mₑ": 0.57, "effective_density_of_conduction_states_at_300_K_per_cm3": 1.1e+19, "conduction_bottom_at": "zone-boundary point k = (0.5, 0, −0.5)", "distance_to_the_next_conduction_band_eV": 0.46, "hole_mass_mₑ": 0.45, "hole_masses_by_direction_mₑ": {"along b": 0.17, "at 2° from c": 1.4, "at 2° from the normal to the bc plane": 4.8}, "hole_mass_within_layers_mₑ": 0.34, "hole_density_of_states_mass_mₑ": 1.4, "effective_density_of_valence_states_at_300_K_per_cm3": 4e+19, "valence_top_at": "near k = (0.15, 0, −0.1)", "distance_to_the_next_valence_band_eV": 0.28}, "ground_state": {"method": "r²SCAN+rVV10", "program": "dft", "energy_above_hull_meV_per_atom": 68, "magnetic_order": "none"}, "notes_on_the_results": {"notes": ["The gap of these bands, 0.15 eV, is well under HSE06's with spin–orbit coupling, 0.60, so a light band's mass is probably too light.", "The remaining notes are on the crystal's structure and ground state.", "In r²SCAN+rVV10, a gap as narrow as this crystal's is often half the real one, or less."], "on_the_method": {"known_error": "These bands' gap is far from HSE06's, which our tests don't cover, and a light band's mass can then be off by a factor of two or more."}}, "run_times": {"this_property": ["r²SCAN+rVV10 single point with band energies, 5 runs (8 atoms, 126 k-points): from 6 s (bands at 90 k-points) to 12 s (bands at 320 k-points) on 16 vCPUs (AMD EPYC), summing to 44 s.", "r²SCAN+rVV10 single point with band energies (8 atoms, 126 k-points, bands at 1 k-point): 8 s on 4 vCPUs (AMD EPYC).", "BoltzTraP2, band interpolation and Boltzmann transport (8 atoms, 4 bands, 555 irreducible k-points): 6 s on 4 vCPUs (AMD EPYC).", "Together these used 13 vCPU-minutes."]}}